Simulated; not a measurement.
{"formula": "Tb4OsBr4", "space_group": "C2/c", "property": "Mössbauer parameters", "of": {"nucleus": "189Os"}, "method": {"name": "r²SCAN+rVV10", "program": "our DFT code", "known_error": "These runs use's own PAW data, which differ from the ground state's."}, "notes": ["The parameters are for atoms at rest. Velocities are for the γ ray of 36.2 keV. The coupling is eQVzz, for the ground level's tabulated quadrupole moment Q of +860 mb (Stone, IAEA, INDC(NDS)-0833, 2021).", "The isomer shift is against a source of ¹⁸⁹Ir, from the density at the nucleus by a straight line that is fitted to the measured shifts of 5 sites. So few sites, none of them in an alloy, make the known error itself unsure, and three of them are complex ions, which we calculated in salts of our own choice. We haven't compared this nucleus's calculated couplings with measured ones. Any hyperfine field from the 4f moments of Tb is left out.", "Spin–orbit coupling is left out, which can move the gradients at and beside Os. In our tests it moved some heavy elements' by next to nothing, and Bi's in Bi₂Se₃ by over half.", "The remaining notes are on the crystal's structure and ground state.", "Tb is calculated as trivalent, with its 4f electrons held in the core, so their moment and levels are left out. Its PAW file is pslibrary's, regenerated with an added f projector that was set by agreement with VASP.", "With spin–orbit coupling a gap in r²SCAN+rVV10 is usually too narrow, so it needn't be nearer the real one than the gap without.", "The ground state's values with spin–orbit coupling are our DFT code's without it, plus the changes that VASP finds in r²SCAN, since our DFT code can't add it with our PAW files that hold 4f electrons in the core."], "caution": "The crystal's structure or ground state is in some doubt; see the notes after the results.", "structure": {"cell": {"a": 12.574, "b": 12.449, "c": 6.536, "beta": 90.89}, "sites": [["Tb", "8f", 0.0766, 0.1757, 0.4906], ["Tb", "8f", 0.1744, 0.0767, 0.009], ["Os", "4e", 0, 0.9952, 0.25], ["Br", "8f", 0.1168, 0.3038, 0.0867], ["Br", "8f", 0.1952, 0.3884, 0.5888]], "relaxed_in": "r²SCAN+rVV10", "starting_structure": "a guess, made by putting other elements into another crystal's structure, and relaxing or resizing it with learned potentials"}, "values": {"sites": {"Os": {"isomer_shift_mm_per_s": -1.58, "quadrupole_coupling_mm_per_s": 13.28, "Vzz_1e21_V_per_m2": 18.6, "asymmetry": 0.02, "Vzz_axis": "along c"}}}, "ground_state": {"method": "r²SCAN+rVV10", "program": "our DFT code", "energy_above_hull_meV_per_atom": 0, "magnetic_order_without_4f_moments": "none"}, "notes_on_the_results": {"notes": ["By Löwdin's projections in our DFT code, Os's d orbitals hold 6.94 electrons, and dxy + dx²−y² − (dxz + dyz)/2 − dz² is +0.02, with z along the axis of Vzz. These counts move charge from anions to cations, so they compare only between sites with like neighbours, and to about 0.03 electron. A positive imbalance makes Vzz more positive, but uneven p orbitals, which aren't counted, often outweigh it.", "The remaining notes are on the crystal's structure and ground state.", "The ground state's band edges weren't searched for again with spin–orbit coupling, so its gap with that may be too wide.", "At its size, the gap in r²SCAN+rVV10 is typically 20 to 40% too narrow, by our tests, and can be under half the real one."]}, "run_times": {"this_property": ["Our DFT code, r²SCAN+rVV10 single point with electric field gradients (18 atoms, 72 k-points): 81 s on 4 vCPUs (Intel Xeon).", "Our DFT code, r²SCAN+rVV10 single point (18 atoms, 72 k-points): 35 s on 16 vCPUs (Intel Xeon).", "Together these used 15 vCPU-minutes."]}}